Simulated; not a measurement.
{"formula": "Bi7Ta3O18", "space_group": "P1", "property": "effective masses", "method": {"name": "r²SCAN without spin–orbit coupling or phonons, as the bare bands' conductivity masses, averaged over each edge's carriers at 300 K", "program": "The DFT code and BoltzTraP2 26.3.1"}, "notes": ["A carrier's mass is the harmonic mean over directions.", "The distance to the next band is the least at one k-point, among the states within 0.1 eV of the edge.", "A density-of-states mass gives the effective density of states at 300 K, and can lie under the conductivity mass where a band isn't parabolic.", "Spin–orbit coupling on its heavy atoms can change the masses markedly.", "Values are capped at 50 mₑ. A heavier mass is only rough, and the interpolation's noise can make it far too light.", "Coordinates of k are in the reciprocal axes of the conventional cell.", "The remaining notes are on the crystal's structure and ground state.", "With spin–orbit coupling a gap in r²SCAN is usually too narrow, so it needn't be nearer the real one than the gap without."], "caution": "Some of these results are doubtful; see the notes after them.", "values": {"electron_mass_mₑ": 0.94, "electron_masses_by_direction_mₑ": {"at 4° from the normal to the bc plane": 0.67, "at 9° from the normal to the ab plane": 0.9, "along b": 1.7}, "electron_density_of_states_mass_mₑ": 1.3, "effective_density_of_conduction_states_at_300_K_per_cm3": 3.6e+19, "conduction_bottom_at": "near k = (−0.5, 0.09, 0.46)", "distance_to_the_next_conduction_band_eV": 0.05, "hole_mass_mₑ": 6.9, "hole_masses_by_direction_mₑ": {"at 2° from a": 2.6, "at 32° from the normal to the ac plane": 32, "at 32° from c": "over 50"}, "hole_density_of_states_mass_mₑ": 5.6, "effective_density_of_valence_states_at_300_K_per_cm3": 3.3e+20, "valence_top_at": "zone-boundary point k = (0, 0.5, −0.5)", "distance_to_the_next_valence_band_eV": 0.07}, "structure": {"cell": {"a": 6.656, "b": 7.613, "c": 16.687, "alpha": 103.15, "beta": 94.25, "gamma": 90.06}, "sites": [["Bi", "1a", 0, 0, 0], ["Bi", "1a", 0.0026, 0.4813, 0.9765], ["Bi", "1a", 0.1321, 0.0335, 0.5847], ["Bi", "1a", 0.13, 0.541, 0.6197], ["Bi", "1a", 0.3002, 0.9045, 0.7991], ["Bi", "1a", 0.3578, 0.3891, 0.7959], ["Bi", "1a", 0.4679, 0.7556, 0.0162], ["Bi", "1a", 0.475, 0.2535, 0.0176], ["Bi", "1a", 0.6166, 0.8047, 0.6161], ["Bi", "1a", 0.6298, 0.2926, 0.5884], ["Bi", "1a", 0.669, 0.0986, 0.2011], ["Bi", "1a", 0.7205, 0.5941, 0.1899], ["Bi", "1a", 0.9016, 0.7033, 0.4118], ["Bi", "1a", 0.9589, 0.2158, 0.4049], ["Ta", "1a", 0.1914, 0.8428, 0.1882], ["Ta", "1a", 0.1951, 0.3411, 0.1903], ["Ta", "1a", 0.4183, 0.4611, 0.4168], ["Ta", "1a", 0.4239, 0.9565, 0.412], ["Ta", "1a", 0.8286, 0.6462, 0.7935], ["Ta", "1a", 0.8341, 0.1417, 0.7908], ["O", "1a", 0.1235, 0.579, 0.7599], ["O", "1a", 0.1284, 0.1779, 0.7781], ["O", "1a", 0.1181, 0.505, 0.4341], ["O", "1a", 0.1242, 0.9271, 0.4445], ["O", "1a", 0.1346, 0.5979, 0.2008], ["O", "1a", 0.1623, 0.3143, 0.0608], ["O", "1a", 0.1652, 0.7391, 0.0618], ["O", "1a", 0.2417, 0.0778, 0.1607], ["O", "1a", 0.2881, 0.8225, 0.6655], ["O", "1a", 0.303, 0.9275, 0.2994], ["O", "1a", 0.3085, 0.9813, 0.9653], ["O", "1a", 0.3178, 0.3677, 0.298], ["O", "1a", 0.3159, 0.472, 0.9349], ["O", "1a", 0.3338, 0.3243, 0.6476], ["O", "1a", 0.3578, 0.2192, 0.4376], ["O", "1a", 0.4573, 0.9778, 0.5374], ["O", "1a", 0.4606, 0.563, 0.5369], ["O", "1a", 0.4711, 0.6983, 0.3953], ["O", "1a", 0.491, 0.3665, 0.1561], ["O", "1a", 0.4911, 0.7873, 0.1579], ["O", "1a", 0.5479, 0.1001, 0.8021], ["O", "1a", 0.5536, 0.7029, 0.803], ["O", "1a", 0.6449, 0.038, 0.0727], ["O", "1a", 0.695, 0.0068, 0.4013], ["O", "1a", 0.6994, 0.4033, 0.4058], ["O", "1a", 0.7376, 0.5296, 0.0646], ["O", "1a", 0.7779, 0.5395, 0.6686], ["O", "1a", 0.7758, 0.1379, 0.6722], ["O", "1a", 0.7986, 0.4099, 0.8207], ["O", "1a", 0.8816, 0.7814, 0.5387], ["O", "1a", 0.8883, 0.8817, 0.764], ["O", "1a", 0.9041, 0.1603, 0.912], ["O", "1a", 0.9112, 0.8941, 0.1972], ["O", "1a", 0.9152, 0.2989, 0.2018], ["O", "1a", 0.9311, 0.7472, 0.9067], ["O", "1a", 0.9696, 0.2573, 0.5331]], "relaxed_in": "r²SCAN", "starting_structure": "a measured one from the Crystallography Open Database"}, "ground_state": {"method": "r²SCAN", "program": "dft", "energy_above_hull_meV_per_atom": 2, "magnetic_order": "none"}, "notes_on_the_results": {"notes": ["Holes, whose edge lies at the zone-boundary point k = (0, 0.5, −0.5): 2.60 mₑ at 2° from a, 32.2 at 32° from the normal to the ac plane and 51 at 32° from c, with a harmonic mean of 6.89. Their density-of-states mass, with all bands and valleys, is 5.56 mₑ. At the edge's own wavevector, the next band lies 0.19 eV lower. Among the states within 0.1 eV of the edge, that vertical distance falls to about 0.07 eV.", "The remaining notes are on the crystal's structure and ground state.", "The ground state's band edges weren't searched for again with spin–orbit coupling, so its gap with that may be too wide.", "Without spin–orbit coupling, a wide gap in r²SCAN of an oxide of Bi is typically within about 10% of the measured edge of absorption."], "on_the_method": {"known_error": "We have no test on bands as narrow as its holes', whose masses depend strongly on the functional, and whose real carriers often hop as small polarons."}}, "run_times": {"this_property": ["r²SCAN single point with band energies, 6 runs (56 atoms, 12 k-points): from 59 s (bands at 1 k-point) to 24 min (bands at 274 k-points) on 16 vCPUs, summing to 94 min.", "BoltzTraP2, band interpolation and Boltzmann transport (56 atoms, 11 bands, 536 irreducible k-points): 7 s on 4 vCPUs (AMD EPYC).", "Together these used 25 vCPU-hours."]}}